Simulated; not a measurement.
{"formula": "MgMo3S4", "space_group": "P-1", "property": "point defect", "of": {"defect": "Cl on S's site", "site": ["S", "2i", 0.2101, 0.673, 0.2027]}, "method": {"name": "DD-RSH-CAM supercell at one k-point, with the atoms held where r²SCAN left them after a search in PBEsol, and corrected for its size", "program": "VASP 6.6.1, with our DFT code for the band gap and the permittivities, and pydefect 0.10.1 for the correction", "known_error": "Seventeen donors' levels were 0.19 eV from measured ones on average, but the six deeper than 0.1 eV were 0.4 off and the worst 1.7."}, "notes": ["VASP then ran DD-RSH-CAM on three of the defect's structures and on the perfect cell, with the atoms held. Those are the states that were stable in r²SCAN or might become so, and the hybrid hasn't tested any other charge. The valence-band top is the perfect cell's highest level, moved by r²SCAN's step from its k-point to the true top, and the gap of 1.9 eV is DD-RSH-CAM's by our DFT code. DD-RSH-CAM's share of exact exchange falls from 100% at short range to 9% at long range, which is the inverse of the crystal's electronic permittivity, and is half way between at 0.3 Å. Where a band edge is made of d levels whose shell isn't full, DD-RSH-CAM's gap can be far too wide: by 1 to 3 eV in the monoxides from MnO to NiO (Liu et al., 2020, J. Phys.: Condens. Matter 32, 015502). In our tests it is 0.7 eV too wide in TiO₂, whose shell is empty, and in LiCoO₂, whose cobalt has no moment, it is 6.5 eV where HSE06 gives 4.2.", "Only the nearest neighbours are listed, so longer bonds may be left out.", "The remaining notes are on the crystal's structure and ground state.", "The gap in r²SCAN is typically 20 to 30% too narrow, by our tests."], "caution": "Some of these results are doubtful; see the notes after them.", "values": {"host_band_gap_eV": 1.88, "stable_charges": [1, -1], "transition_levels": [{"charges": "+1/-1", "above_valence_band_eV": 1.62, "below_conduction_band_eV": 0.26}]}, "structure": {"cell": {"a": 6.691, "b": 6.627, "c": 6.571, "alpha": 98.09, "beta": 90.94, "gamma": 100.07}, "sites": [["Mg", "2i", 0.1026, 0.291, -0.0169], ["Mo", "2i", 0.2359, 0.0313, 0.4164], ["Mo", "2i", 0.3962, 0.7282, 0.5411], ["Mo", "2i", 0.4562, 0.0957, 0.7694], ["S", "2i", 0.1128, 0.8767, 0.7312], ["S", "2i", 0.2101, 0.673, 0.2027], ["S", "2i", 0.2894, 0.3616, 0.636], ["S", "2i", 0.402, 0.2061, 0.1441]], "relaxed_in": "r²SCAN", "starting_structure": "a calculated one from the Materials Project"}, "ground_state": {"method": "r²SCAN", "program": "our DFT code", "energy_above_hull_meV_per_atom": 0, "magnetic_order": "none"}, "notes_on_the_results": {"notes": ["Charges from +1 to −1 were calculated, in a supercell of 48 atoms whose images lie 9.5 Å apart. There, at one mean-value k-point, away from Γ, VASP relaxed 13 defect structures with PBEsol, and then, with r²SCAN, the best at each charge that the defect held. A relaxation stops, often at its first step in the second functional, once it is predicted to gain under 4 meV more in the first or 8 meV in the second, and that gain is counted. One that runs out of steps may have up to 50 meV left. The size correction (after Kumagai and Oba) uses a static permittivity of 15 to 26 by axis. Of three sites it is on the one that is lowest at a charge of +1, by 0.16 and 0.31 eV in PBEsol. Its other charges were started only there, and on another site its levels may differ. Of the four sites that S has, only three were calculated.", "As the Fermi level rises through the gap, the defect's charge goes from +1 to −1. (+1/−1) lies 1.62 eV above the valence-band top and 0.26 eV below the conduction-band bottom. It takes more than one electron at once (negative U), and there the charge 0 lies 0.10 eV higher.", "Counting from the valence-band top, the study from r²SCAN's energies, in HSE06's gap of 1.9 eV, has (+1/−1) at 1.57 eV. That puts (+1/−1) 0.32 eV below HSE06's conduction-band bottom. Not all of that study's levels are settled.", "At a charge of +1, it has 1 Mg at 2.52 Å and 3 Mo at 2.52 to 2.60 Å, where S had 2 Mg at 2.47 to 2.70 Å and 3 Mo at 2.47 to 2.56 Å (of which 1 Mg is now 3.16 Å away). At a charge of −1, it has 2 Mg at 2.34 Å, where S had 2 Mg at 2.47 to 2.70 Å and 3 Mo at 2.47 to 2.56 Å (of which 3 Mo are now 3.03 to 3.45 Å away), and lies 0.8 Å off the site.", "The remaining notes are on the crystal's structure and ground state.", "The crystal's relaxation moved far from the starting structure."]}, "run_times": {"this_property": ["Our DFT code, r²SCAN DFPT permittivity and Born charges with their ground state (16 atoms, 90 k-points, further k-points of its own for the field's response): 50 s on 16 vCPUs (AMD EPYC).", "Our DFT code, RPA@r²SCAN dielectric matrix at one q-point with its ground state (16 atoms, 2 k-points, 1,184 empty bands, 150 eV screening cutoff): 35 s on 16 vCPUs (AMD EPYC).", "Our DFT code, DD-RSH-CAM single point (16 atoms, 60 k-points): 5.6 min on 16 vCPUs (Intel Xeon 6975P-C).", "Our DFT code, DD-RSH-CAM's screened stand-in single point with band energies (16 atoms, 60 k-points, bands at 10 k-points): 8.4 min on 16 vCPUs (Intel Xeon).", "Our DFT code, r²SCAN single point (16 atoms, 36 k-points): 9 s on 4 vCPUs (AMD EPYC).", "Our DFT code, HSE06 single point with band energies (16 atoms, 60 k-points, bands at 10 k-points): 6.1 min on 16 vCPUs (Intel Xeon).", "Our DFT code, r²SCAN single point with band energies (16 atoms, 80 k-points, bands at 4 k-points): 5 s on 16 vCPUs (AMD EPYC).", "Our DFT code, r²SCAN DFPT Γ-point phonons, permittivity and Born charges with their ground state (16 atoms, 90 k-points, further k-points of its own for the field's response): 74 s on 16 vCPUs (AMD EPYC).", "pydefect, finite-size charge corrections, 14 runs: 2 to 3 s each on 4 vCPUs (AMD EPYC), summing to 40 s.", "Its runs, timed or not, include those on the perfect crystal, and the semilocal search for the defect's structures."]}}